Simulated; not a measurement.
{"formula": "Be2SeS", "space_group": "I-42d", "property": "phonon spectrum", "method": {"name": "harmonic phonons by finite displacements in r²SCAN", "program": "The DFT code for the forces and phonopy 4.13 for the interpolation, with our own scripts for the force constants and sums", "known_error": "In our tests of r²SCAN on insulators without moments, the highest optical frequency at Γ, without any longitudinal shift, was typically 1.3% from the measured one (91 crystals) and the entropy at 298 K 1.2% (62), with nine in ten within about 6 and 4%, but one soft polar mode was 30% too low."}, "notes": ["The force constants are from frozen waves at 10 distinct wavevectors, on a superlattice that is at least 14 Å across.", "The LO–TO splitting is from Born charges and ε∞ found by perturbation theory with r²SCAN.", "The sums over the modes are given whether or not the crystal survives to each temperature, and leave out anharmonicity and thermal expansion.", "An instability between the calculated wavevectors could be missed, as could a weak one to a uniform strain.", "The Debye temperature is that of a Debye spectrum with the same mean frequency, and can lie far from the usual one, which rests on the sound waves.", "The dispersion's lines are in the reciprocal axes of the conventional cell, and run from Γ up to the wave that doubles the primitive cell. A point with * is interpolated, which is least sure for the lowest branches, and can make a real mode imaginary. At ζ = 0 the longitudinal modes have their shift for that direction.", "Wavevectors q are in the reciprocal axes of the conventional cell.", "The remaining notes are on the crystal's structure and ground state.", "The gap in r²SCAN is typically 20 to 30% too narrow, by our tests."], "structure": {"cell": {"a": 5.015, "c": 10.022}, "sites": [["Be", "8d", 0.268, 0.25, 0.125], ["Se", "4a", 0, 0, 0], ["S", "4b", 0, 0, 0.5]], "relaxed_in": "r²SCAN", "starting_structure": "a calculated one from the Alexandria database"}, "values": {"has_imaginary_modes": false, "highest_frequency_cm-1": 640, "optical_frequencies_at_gamma_cm-1": [167, 167, 193, 224, 244, 244, 283, 283, 329, 462, 462, 485, 485, 505, 510, 535, 535, 535, 552, 554, 637], "frequencies_at_zone_boundary_cm-1": {"q = (1/2, 0, 1/2)": [117, 138, 150, 154, 167, 172, 226, 229, 236, 263, 284, 307, 478, 482, 491, 495, 508, 510, 515, 518, 552, 565, 596, 612], "q = (1/2, 1/2, 0)": [118, 118, 124, 124, 148, 148, 213, 213, 263, 263, 314, 314, 493, 493, 506, 506, 508, 508, 522, 522, 569, 569, 594, 594], "q = (0, 0, 1)": [127, 127, 133, 133, 159, 159, 208, 208, 243, 243, 307, 307, 464, 464, 473, 473, 499, 499, 506, 506, 625, 625, 640, 640]}, "dispersion_cm-1": {"(ζ, 0, 0)": {"ζ = 0": [0, 0, 0, 167, 167, 193, 224, 244, 244, 283, 283, 329, 462, 463, 485, 486, 505, 510, 535, 535, 552, 554, 627, 637], "ζ = 1/4*": [71, 76, 106, 166, 173, 178, 212, 242, 243, 281, 287, 320, 466, 472, 490, 491, 503, 509, 512, 540, 558, 559, 606, 626], "ζ = 1/2": [122, 129, 134, 152, 178, 186, 213, 224, 241, 280, 283, 298, 474, 486, 488, 503, 505, 510, 515, 518, 547, 570, 578, 629], "ζ = 3/4*": [126, 129, 140, 152, 160, 176, 207, 217, 252, 252, 293, 299, 465, 474, 476, 483, 501, 508, 509, 514, 594, 604, 611, 634], "ζ = 1": [127, 127, 133, 133, 159, 159, 208, 208, 243, 243, 307, 307, 464, 464, 473, 473, 499, 499, 506, 506, 625, 625, 640, 640]}, "(ζ, ζ, 0)": {"ζ = 0": [0, 0, 0, 167, 167, 193, 224, 244, 244, 283, 283, 329, 462, 463, 485, 486, 505, 510, 535, 535, 552, 554, 627, 637], "ζ = 1/8*": [42, 55, 83, 164, 175, 183, 213, 241, 247, 282, 287, 325, 465, 466, 488, 488, 505, 510, 530, 532, 555, 557, 621, 624], "ζ = 1/4": [81, 105, 142, 154, 160, 175, 196, 225, 249, 281, 298, 318, 474, 479, 495, 497, 505, 511, 522, 526, 560, 563, 590, 614], "ζ = 3/8*": [109, 124, 142, 143, 146, 154, 190, 235, 237, 279, 308, 315, 485, 492, 500, 506, 510, 511, 521, 522, 557, 579, 587, 595], "ζ = 1/2": [118, 118, 124, 124, 148, 148, 213, 213, 263, 263, 314, 314, 493, 493, 506, 506, 508, 508, 522, 522, 569, 569, 594, 594]}, "(0, 0, ζ)": {"ζ = 0": [0, 0, 0, 167, 167, 193, 224, 244, 244, 283, 283, 329, 462, 462, 485, 485, 508, 510, 535, 535, 552, 554, 625, 637], "ζ = 1/4*": [39, 39, 54, 165, 165, 189, 221, 238, 238, 288, 288, 322, 463, 463, 486, 486, 497, 499, 532, 532, 569, 571, 626, 637], "ζ = 1/2": [76, 76, 104, 157, 157, 180, 216, 225, 225, 297, 297, 303, 464, 464, 483, 485, 488, 488, 524, 524, 599, 600, 626, 636], "ζ = 3/4*": [107, 107, 141, 146, 146, 170, 213, 213, 220, 275, 305, 305, 464, 464, 475, 476, 493, 493, 514, 514, 620, 622, 631, 637], "ζ = 1": [127, 127, 133, 133, 159, 159, 208, 208, 243, 243, 307, 307, 464, 464, 473, 473, 499, 499, 506, 506, 625, 625, 640, 640]}}, "density_of_states": {"bin_width_cm-1": 40, "percent_of_modes": [0, 1, 5, 12, 8, 9, 5, 10, 0, 0, 0, 6, 23, 6, 10, 6]}, "mean_frequency_cm-1": 364, "mean_frequency_by_element_cm-1": {"Be": 494, "Se": 177, "S": 291}, "debye_temperature_of_the_mean_frequency_K": 699, "widest_gap_cm-1": 133, "branch_groups": [{"branches": 12, "range_cm-1": [0, 329], "kinetic_energy_percent": {"Se": 47, "S": 42, "Be": 11}}, {"branches": 12, "range_cm-1": [462, 640], "kinetic_energy_percent": {"Be": 89}}], "zero_point_energy_meV_per_atom": 67.7, "vibrational_free_energy_meV_per_atom": {"50 K": 68, "100 K": 66, "200 K": 59, "298 K": 44, "600 K": -38, "1000 K": -202}, "vibrational_entropy_J_per_K_mol_atoms": {"50 K": 0.8, "100 K": 3.9, "200 K": 11.3, "298 K": 18.1, "600 K": 33.0, "1000 K": 45.2}, "isochoric_heat_capacity_J_per_K_mol_atoms": {"50 K": 2.3, "100 K": 7.1, "200 K": 14.7, "298 K": 18.9, "600 K": 23.1, "1000 K": 24.3}, "isochoric_specific_heat_at_298_K_J_per_g_K": 0.586, "mean_on_site_force_constant_N_per_m": {"Be": 137, "Se": 184, "S": 187}, "rms_displacement_along_one_axis_at_298_K_Å": {"Be": 0.087, "Se": 0.071, "S": 0.072}, "rms_displacement_along_one_axis_at_0_K_Å": {"Be": 0.066, "Se": 0.038, "S": 0.046}, "rms_displacement_by_axis_at_298_K_Å": {"Be": {"c": 0.088, "perpendicular to c": 0.087}, "Se": {"c": 0.072, "perpendicular to c": 0.071}, "S": {"c": 0.073, "perpendicular to c": 0.072}}}, "ground_state": {"method": "r²SCAN", "program": "dft", "energy_above_hull_meV_per_atom": 10, "magnetic_order": "none"}, "notes_on_the_results": {"notes": ["The optical frequencies at Γ are without the shift of the longitudinal modes, which takes none above the highest.", "The zone's boundary is listed only where a wave doubles the cell. The softest mode there has 88% of its kinetic energy on Se. Se moves furthest."]}, "run_times": {"this_property": ["r²SCAN single point, 31 runs: from 9 s (8 atoms, 128 k-points) to 36 s (16 atoms, 64 k-points) on 4 vCPUs, summing to 11 min.", "r²SCAN single point, 38 runs (32 atoms, 32 k-points): 9 to 25 s each on 16 vCPUs, summing to 9.2 min.", "r²SCAN DFPT permittivity and Born charges with their ground state (8 atoms, 75 k-points, further k-points of its own for the field's response): 14 s on 4 vCPUs (AMD EPYC).", "phonopy, phonon spectrum and thermal properties from given force constants (8 atoms): 3 s on 4 vCPUs (AMD EPYC).", "phonopy, phonon density of states from given force constants (8 atoms): 3 s on 4 vCPUs (AMD EPYC).", "phonopy, phonon dispersion from given force constants (8 atoms): 2 s on 4 vCPUs (AMD EPYC).", "Together these used 3.2 vCPU-hours."]}}